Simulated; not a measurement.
{"formula": "Sr4Ag2Zn", "space_group": "R-3m", "property": "Bader charges", "method": {"name": "r²SCAN, with Bader's analysis of the density", "program": "our DFT code", "known_error": "In our tests on over 100 crystals, our DFT code's and VASP's mean charges of an element differed by 0.01 e in the median, and by about 0.3 e at most, in perchlorates, where our DFT code's match a calculation with all the electrons."}, "notes": ["A Bader charge is not an oxidation state: in a salt it's usually smaller, and in an alloy it also counts how the atoms share the space.", "Our own script averages the atoms' charges, and gives any maximum of the density on a bond between two like atoms of a non-metal or metalloid to those atoms.", "Electrons between the atoms, as in an electride, count as an atom's unless the density has a maximum there."], "values": {"mean_charges_e": {"Sr": 1.21, "Ag": -1.78, "Zn": -1.28}, "mean_basin_volumes_Å3": {"Sr": 24.8, "Ag": 50.5, "Zn": 36.2}}, "structure": {"cell": {"a": 5.51, "c": 26.937}, "sites": [["Sr", "6c", 0, 0, 0.1239], ["Sr", "6c", 0, 0, 0.3737], ["Ag", "6c", 0, 0, 0.25], ["Zn", "3a", 0, 0, 0]], "relaxed_in": "r²SCAN", "starting_structure": "a calculated one from the Alexandria database"}, "ground_state": {"method": "r²SCAN", "program": "our DFT code", "energy_above_hull_meV_per_atom": 68, "magnetic_order": "none"}, "run_times": {"this_property": ["Our DFT code, r²SCAN single point with Bader charges (7 atoms, 392 k-points): 20 s on 4 vCPUs (AMD EPYC)."]}}